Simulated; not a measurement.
{"formula": "MgZn2N2", "space_group": "P-3m1", "property": "point defect", "of": {"defect": "O on N's site"}, "method": {"name": "HSE06 supercell at one k-point, with the atoms held where r²SCAN left them after a search in PBEsol, and corrected for its size", "program": "VASP 6.6.1, with our DFT code for the band gap and the permittivities, and pydefect 0.10.1 for the correction"}, "notes": ["Charges from +1 to −1 were calculated, in a supercell of 90 atoms whose images lie 9.9 Å apart. There, at one mean-value k-point, away from Γ, VASP relaxed eleven defect structures with PBEsol, and then, with r²SCAN, the best at each charge that the defect held. A relaxation stops, often at its first step in the second functional, once it is predicted to gain under 4 meV more in the first or 8 meV in the second, and that gain is counted. One that runs out of steps may have up to 50 meV left. The size correction (after Kumagai and Oba) uses a static permittivity of 18 to 59 by axis.", "Only the nearest neighbours are listed, so longer bonds may be left out."], "caution": "Some of these results are doubtful; see the notes after them.", "structure": {"cell": {"a": 3.309, "c": 5.73}, "sites": [["Mg", "1a", 0, 0, 0], ["Zn", "2d", "1/3", "2/3", 0.3476], ["N", "2d", "1/3", "2/3", 0.7665]], "relaxed_in": "r²SCAN", "starting_structure": "a calculated one from the Alexandria database"}, "values": {"host_band_gap_eV": 1.45, "stable_charges": [1, 0], "further_charges_may_be_stable": true, "transition_levels": [{"charges": "+1/0", "above_valence_band_eV": null, "below_conduction_band_eV": null}]}, "ground_state": {"method": "r²SCAN", "program": "our DFT code", "energy_above_hull_meV_per_atom": 30, "magnetic_order": "none"}, "notes_on_the_results": {"notes": ["VASP then ran HSE06 on two of the defect's structures and on the perfect cell, with the atoms held. Those are the states that were stable in r²SCAN or might become so, and the hybrid hasn't tested any other charge. The valence-band top is the perfect cell's highest level, moved by r²SCAN's step from its k-point to the true top, and the gap of 1.5 eV is HSE06's by our DFT code.", "As the Fermi level rises through the gap, the defect's charge goes from +1 to 0. (+1/0) isn't settled: at a charge of 0, not every starting structure settled in the search for a distortion that traps its electron. It isn't known whether the defect can turn negative.", "Counting from the valence-band top, the study from r²SCAN's energies, in the same gap, has (+1/0) not settled.", "At a charge of +1, it has 3 Zn at 2.15 Å and 3 Mg at 2.28 Å, where N had 4 Zn at 2.02 to 2.40 Å and 3 Mg at 2.33 Å (of which 1 Zn is now 2.73 Å away).", "In HSE06 some of the charge is in a band at a charge of 0, so that state is left out.", "These further numbers aren't settled. A state at a charge of 0 isn't counted, since some of the charge is in a band. If it is counted, then by HSE06's own states, at +1 and 0, (+1/0) lies 0.79 eV inside the conduction band. The energy of so spread an electron depends on the cell. At its one k-point, the perfect crystal's lowest empty level lies 1.08 eV above the conduction-band bottom, and the electron gains up to 0.13 eV by exchange with itself.", "The remaining notes are on the crystal's structure and ground state.", "At its size, the gap in r²SCAN is typically 20 to 40% too narrow, by our tests, and can be under half the real one."], "on_the_method": {"known_error": "Twenty donors' levels were 0.13 eV from measured ones on average, but the eight deeper than 0.1 eV were 0.3 off and the worst 1.2."}}, "run_times": {"this_property": ["Our DFT code, r²SCAN single point (5 atoms, 196 k-points): 4 s on 4 vCPUs (AMD EPYC).", "Our DFT code, HSE06 single point (5 atoms, 320 k-points): 12 s on 16 vCPUs (AMD EPYC).", "Our DFT code, r²SCAN single point with band energies (5 atoms, 375 k-points, bands at 4 k-points): 5 s on 4 vCPUs (AMD EPYC).", "Our DFT code, r²SCAN DFPT Γ-point phonons, permittivity and Born charges with their ground state (5 atoms, 847 k-points, further k-points of its own for the field's response): 34 s on 4 vCPUs (Intel Xeon 6975P-C).", "pydefect, finite-size charge corrections, 11 runs: 2 to 3 s each on 4 vCPUs, summing to 24 s.", "Its runs, timed or not, include those on the perfect crystal, and the semilocal search for the defect's structures."]}}